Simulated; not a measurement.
{"formula": "Zr3Ir2PdZnAl2", "space_group": "Amm2", "property": "electric field gradients and quadrupole couplings", "method": {"name": "r²SCAN", "program": "our DFT code", "known_error": "These runs use's own PAW data, which differ from the ground state's."}, "notes": ["The gradients are for atoms at rest. Vzz is the tensor's principal value of largest size. A coupling is the size of eQVzz/h, for the isotope's tabulated quadrupole moment Q (Stone, IAEA, INDC(NDS)-0833, 2021). A site's number counts its element's sites in the structure's order.", "Spin–orbit coupling is left out, which can move the gradients at and beside Ir. In our tests it moved some heavy elements' by next to nothing, and Bi's in Bi₂Se₃ by over half."], "caution": "Some of these results are doubtful; see the notes after them.", "values": {"sites": {"Zr1": {"Vzz_1e21_V_per_m2": 6.54, "asymmetry": 0.28, "isotope": "91Zr", "quadrupole_coupling_size_MHz": 27.8, "highest_NQR_line_MHz": 8.22}, "Zr2": {"Vzz_1e21_V_per_m2": 6.34, "asymmetry": 0.08, "isotope": "91Zr", "quadrupole_coupling_size_MHz": 27.0, "highest_NQR_line_MHz": 8.08}, "Ir": {"Vzz_1e21_V_per_m2": 42.1, "asymmetry": 0.14, "Vzz_axis": "along a", "isotope": "191Ir", "quadrupole_coupling_size_MHz": 830, "highest_NQR_line_MHz": 416}, "Pd": {"Vzz_1e21_V_per_m2": 7.21, "asymmetry": 0.35, "isotope": "105Pd", "quadrupole_coupling_size_MHz": 115, "highest_NQR_line_MHz": 33.8}, "Zn": {"Vzz_1e21_V_per_m2": 2.72, "asymmetry": 0.26, "isotope": "67Zn", "quadrupole_coupling_size_MHz": 8.03, "highest_NQR_line_MHz": 2.38}, "Al": {"Vzz_1e21_V_per_m2": 1.12, "asymmetry": 0.35, "isotope": "27Al", "quadrupole_coupling_size_MHz": 3.97, "highest_NQR_line_MHz": 1.16}}}, "structure": {"cell": {"a": 3.444, "b": 12.423, "c": 7.266}, "sites": [["Zr", "2a", 0, 0, 0], ["Zr", "4d", 0, 0.2013, 0.3797], ["Ir", "4e", 0.5, 0.1701, 0.0813], ["Pd", "2a", 0, 0, 0.5891], ["Zn", "2b", 0.5, 0, 0.3193], ["Al", "4e", 0.5, 0.1291, 0.7182]], "relaxed_in": "r²SCAN", "starting_structure": "a calculated one from the Open Quantum Materials Database"}, "ground_state": {"method": "r²SCAN", "program": "our DFT code", "energy_above_hull_meV_per_atom": 7, "magnetic_order": "none"}, "notes_on_the_results": {"notes": ["By Löwdin's projections in our DFT code, Ir's d orbitals hold 8.06 electrons, and dxy + dx²−y² − (dxz + dyz)/2 − dz² is +0.02, with z along the axis of Vzz. These counts move charge from anions to cations, so they compare only between sites with like neighbours, and to about 0.03 electron. A positive imbalance makes Vzz more positive, but uneven p orbitals, which aren't counted, often outweigh it.", "The gradient at Pd is what is left of large parts that cancel. In our repeats of gradients over 0.3 × 10²¹ V/m² that passed our other checks, our DFT code's and VASP's sizes differed by over a quarter at 3 of 36 sites of Pd.", "The gradient at Ir is less sure than the known error says.", "At Zr1, Zr2, Pd, Zn and Al, a coarser mesh of k-points may change the gradient by up to a quarter, or by 0.04 × 10²¹ V/m² where it is small."]}, "run_times": {"this_property": ["Our DFT code, r²SCAN single point with electric field gradients (9 atoms, 2,880 k-points): 4.1 min on 4 vCPUs (Intel Xeon).", "Our DFT code, r²SCAN single point with electric field gradients on a coarser k-mesh as a check (9 atoms, 1,248 k-points): 55 s on 4 vCPUs (Intel Xeon).", "Our DFT code, r²SCAN single point (9 atoms, 576 k-points): 49 s on 4 vCPUs (AMD EPYC).", "Together these used 23 vCPU-minutes."]}}